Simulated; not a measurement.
{"formula": "Cs2Cu2AuI6", "space_group": "C2/m", "property": "Bader charges", "method": {"name": "r²SCAN+rVV10, with Bader's analysis of the density", "program": "our DFT code", "known_error": "In our tests on over 100 crystals, our DFT code's and VASP's mean charges of an element differed by 0.01 e in the median, and by about 0.3 e at most, in perchlorates, where our DFT code's match a calculation with all the electrons."}, "notes": ["Sites are numbered by element in the order of the structure's list, and are given only where an element's atoms differ by 0.05 e or more.", "A Bader charge is not an oxidation state: in a salt it's usually smaller, and in an alloy it also counts how the atoms share the space.", "Our own script averages the atoms' charges, and gives any maximum of the density on a bond between two like atoms of a non-metal or metalloid to those atoms.", "The values leave out spin–orbit coupling.", "The remaining notes are on the crystal's structure and ground state.", "r²SCAN binds monovalent Cu in halides too weakly against divalent Cu and the metal, by 0.3 to 0.5 eV for each Cu atom in our tests against measurement. So it makes the real CuCl, CuBr and CuI unstable, and halides with less Cu too stable.", "r²SCAN+rVV10 can choose the wrong magnetic order, or give one to a crystal that really has none."], "caution": "The crystal's structure or ground state is in some doubt; see the notes after the results.", "structure": {"cell": {"a": 15.382, "b": 7.865, "c": 6.825, "beta": 96.3}, "sites": [["Cs", "4i", 0.1924, 0, 0.7238], ["Cu", "4i", 0.4773, 0, 0.2918], ["Au", "2a", 0, 0, 0], ["I", "4i", 0.3139, 0, 0.2478], ["I", "8j", 0.0739, 0.2442, 0.259]], "relaxed_in": "r²SCAN+rVV10", "starting_structure": "a calculated one from the Alexandria database"}, "values": {"mean_charges_e": {"Cs": 0.83, "Cu": 0.37, "Au": 0.04, "I": -0.41}, "charges_of_unlike_sites_e": {"I1": -0.6, "I2": -0.31}, "mean_basin_volumes_Å3": {"Cs": 39.5, "Cu": 16.7, "Au": 26.4, "I": 45.3}}, "ground_state": {"method": "r²SCAN+rVV10", "program": "our DFT code", "energy_above_hull_meV_per_atom": 64, "magnetic_order": "antiferromagnetic"}, "notes_on_the_results": {"notes": ["The remaining notes are on the crystal's structure and ground state.", "The crystal's relaxation moved far from the starting structure.", "The ground state's band edges weren't searched for again with spin–orbit coupling, so its gap with that may be too wide.", "In r²SCAN+rVV10, a gap as narrow as this crystal's is often half the real one, or less."]}, "run_times": {"this_property": ["Our DFT code, r²SCAN+rVV10 single point with Bader charges (22 atoms, 128 k-points, spin-polarised): 7.3 min on 16 vCPUs (Intel Xeon)."]}}